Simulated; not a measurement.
{"formula": "YTiO3", "space_group": "Cc", "property": "relaxed structure and formation energy", "method": {"name": "r²SCAN+U (U = 1.4 eV on Ti)", "program": "dft", "known_error": "On oxides and halides with a U in our tests, it missed measured formation enthalpies by 0.03 eV per atom and volumes by 1% on average. Its competing phases and elements may have used any of our builds. Put on one zero, their energies agreed within 0.13 meV per atom in nine of ten, but about one magnetic run in fifty ended in another state."}, "notes": ["A learned potential took the relaxation's first steps, and DFT finished it. No distortion of lower symmetry was looked for, except any that an order of spins or orbitals brings, so the crystal may be unstable against one.", "The hull is built from a list of measured and predicted phases of these elements, in the same method. Most of those were relaxed by a learned potential and then loosely by DFT, which in a few left the potential's cell as it was.", "The energies of the metals with a U, and of O₂, F₂ and Cl₂, each have a shift that is fitted to measured formation enthalpies.", "A label such as Y1 counts that element's sites, in the structure's order.", "The formation energy is relative to hcp Y (ferromagnetic in r²SCAN, unlike the real metal; the moments lower that metal by about 40 meV per Y atom), Ti's fitted energy and O₂'s fitted energy.", "In our tests on six oxides and oxyhalides of Ti or V with one d electron, the gap in r²SCAN with a U was 0.1 to 0.7 eV too narrow in three, but about 0.8 too wide in the three whose measured gaps are only 0.1 to 0.2 eV.", "r²SCAN+U can choose the wrong magnetic order, or give one to a crystal that really has none.", "A U can give moments to a compound with one d electron that really has none, as it does the metal SrVO₃, and VO₂, whose ions really pair.", "With a U, an order of the d orbitals can distort a crystal far more than it really does."], "caution": "Some of these results are doubtful; see the notes after them.", "structure": {"cell": {"a": 10.591, "b": 6.117, "c": 11.811, "beta": 90.35}, "sites": [["Y", "4a", 0, 0.0021, 0], ["Y", "4a", 0.1618, 0.4982, 0.4586], ["Y", "4a", 0.3275, 0.0033, 0.0019], ["Ti", "4a", 0.1846, 0.1871, 0.7336], ["Ti", "4a", 0.3304, 0.3902, 0.2338], ["Ti", "4a", 0.4692, 0.1922, 0.734], ["O", "4a", 0.0047, 0.0045, 0.7166], ["O", "4a", 0.0064, 0.345, 0.0734], ["O", "4a", 0.158, 0.492, 0.2585], ["O", "4a", 0.1631, 0.1481, 0.9036], ["O", "4a", 0.1641, 0.193, 0.5625], ["O", "4a", 0.3184, 0.3535, 0.0717], ["O", "4a", 0.3299, 0.0105, 0.2122], ["O", "4a", 0.3444, 0.3228, 0.3923], ["O", "4a", 0.4808, 0.1782, 0.8961]], "relaxed_in": "r²SCAN+U (U = 1.4 eV on Ti)", "before_relaxation": {"source": "a calculated one from the Alexandria database", "space_group": "P6_3cm", "cell": {"a": 6.083, "c": 12.04}, "sites": [["Y", "2a", 0, 0, 0], ["Y", "4b", "1/3", "2/3", 0.0488], ["Ti", "6c", 0.3342, 0, 0.2788], ["O", "2a", 0, 0, 0.3038], ["O", "4b", "1/3", "2/3", 0.2593], ["O", "6c", 0.3033, 0, 0.1147], ["O", "6c", 0.3626, 0, 0.4419]]}}, "values": {"formation_energy_eV_per_atom": -3.551, "energy_above_hull_meV_per_atom": 43, "band_gap_eV": 0.95, "gap_is_direct": false, "least_direct_gap_eV": 1.03, "density_g_per_cm3": 4.81, "volume_Å3_per_atom": 12.75, "magnetic_order": "antiferromagnetic", "kind_of_order_is_decided_in_this_method": false, "net_moment_μB_per_formula_unit": 0.0, "dimensions_of_bonding": 3, "is_polar": true, "nearest_neighbours_Å": {"Ti–O": 1.92, "Y–O": 2.23}, "neighbours": {"Y1, Y2 and Y3": "7 O at 2.23 to 2.56 Å [more O from 3.35 Å]", "Ti1": "5 O at 1.97 to 2.22 Å and 2 Ti at 3.01 Å [TiO₅ trigonal bipyramid]", "Ti2 and Ti3": "5 O (4 at 1.92 to 1.97 and 1 at 2.31 to 2.34 Å) and 2 Ti at 2.95 to 3.01 Å [TiO₅ trigonal bipyramid]", "O1": "3 Ti (1 at 1.96, 1 at 1.97 and 1 at 2.22 Å, the nearest two 97° apart) and 1 Y at 2.56 Å", "O2, O4, O5, O6, O8 and O9": "1 Ti at 1.92 to 2.04 Å and 3 Y at 2.23 to 2.39 Å", "O3 and O7": "3 Ti (2 at 1.94 to 2.00 and 1 at 2.31 to 2.34 Å, the nearest two 99 to 101° apart) and 1 Y at 2.36 to 2.48 Å"}, "shortest_distances_of_other_pairs_Å": {"Y–Ti": 3.28, "Y–Y": 3.47}, "lowest_mixture_of_other_formulas": [{"formula": "Ti2O3", "space_group": "Immm", "share_of_atoms": 0.5, "formation_energy_eV_per_atom": -3.146, "structure_is_from": "OQMD"}, {"formula": "Y2O3", "space_group": "Ia-3", "share_of_atoms": 0.5, "formation_energy_eV_per_atom": -3.96, "structure_is_from": "the Materials Project"}], "energy_above_that_mixture_meV_per_atom": 2}, "measured": ["Measured on YTiO3 (Pnma): band gap 1.0 eV (Mott gap, approximate).", "Measured on YTiO3 (Pnma): band gap 0.6 eV (single crystal, 4 K, absorption onset).", "Measured on YTiO3 (perovskite, Pnma): band gap 1.0 eV (Mott insulator).", "Measured on YTiO3 (orthorhombic GdFeO3-type perovskite, Pnma): saturation moment per atom 0.168 μB (single crystal, 5 K, SQUID magnetometry).", "Measured on YTiO3 (phase not stated): saturation moment per atom 0.168 μB (4.2 K, b and c are easy axes, magnetization).", "Measured on YTiO3 (orthorhombic GdFeO3-type perovskite, Pnma): saturation moment per atom 0.16 μB (single crystal, magnetometry).", "Measured on YTiO3 (Pnma): volume 11.47 Å³/atom (127 K, diffraction).", "Measured on YTiO3 (Pnma): volume 11.55 Å³/atom (293 K, diffraction)."], "notes_on_the_results": {"notes": ["The lowest orders that were compared lie within 1 meV per magnetic atom of each other, so in this method the crystal would order only below about 10 K, if at all, unless other pairs of spins couple more strongly.", "The crystal's relaxation began in space group P6_3cm with 30 atoms in the primitive cell, and didn't keep that symmetry.", "Through its 7 O, each Y shares edges with 6 Y and 3 Ti, and corners with 3 Ti. Through its 5 O, each Ti shares edges with 3 Y, and corners with 3 Y and 6 Ti (Ti–O–Ti 97 to 130°).", "The crystal lies 43 meV per atom above another structure of this formula, a measured one (COD 2101923) in space group Pnma. That structure has a formation energy of −3.595 eV per atom and 11.6 Å³ per atom, and is listed with 20 atoms in its primitive cell. On its own mesh of k-points, that structure's gap is 1.2 eV in r²SCAN+U (a full calculation may find another magnetic order, and a gap that differs by about 1 eV).", "The magnetic order is undecided, since the lowest states are too close to rank with confidence.", "Occupations of the d shells' natural orbitals, out of 1 for each spin, with U = 1.4 eV on Ti: Ti1, majority 0.92, 0.31, 0.21, 0.12, 0.11 and minority 0.24, 0.21, 0.11, 0.10, 0.07; Ti2, majority 0.48, 0.27, 0.15, 0.14, 0.13 and minority 0.41, 0.27, 0.16, 0.15, 0.13; Ti3, majority 0.45, 0.27, 0.16 × 2, 0.14 and minority 0.43, 0.27, 0.16, 0.14, 0.13.", "The electrons with a U may settle in several states, and this is the lowest that a search found in this cell. The orbitals with a U have less symmetry than the starting structure, and the atoms were free to follow.", "The band gap is indirect, from the zone-boundary point k = (0.5, 0.5, 0) to Γ. The least direct gap lies at the zone-boundary point k = (0, 0, 0.5). Here k is in the reciprocal axes of the conventional cell."]}, "run_times": {"relaxation_and_ground_state": ["The learned potential PET-MAD, first guess at the structure, which DFT may not use (30 atoms): 12 s on 4 vCPUs (AMD EPYC).", "r²SCAN+U single point (30 atoms, 32 k-points, spin-polarised): 54 s on 4 vCPUs (AMD EPYC).", "r²SCAN+U single point, 55 runs: from 11 s (30 atoms, 50 k-points, light settings) to 14 min (120 atoms, 32 k-points, spin-polarised, light settings) on 16 vCPUs (AMD EPYC), summing to 90 min.", "r²SCAN+U search for the lowest filling of the orbitals, 3 runs (30 atoms, spin-polarised, light settings): from 71 s (9 k-points) to 18 min (18 k-points) on 4 vCPUs (AMD EPYC), summing to 33 min.", "r²SCAN+U relaxation, 13 runs: from 63 s (30 atoms, 96 k-points, 7 steps) to 12 min (60 atoms, 32 k-points, spin-polarised, 11 steps) on 16 vCPUs (AMD EPYC), summing to 56 min.", "r²SCAN+U single point (30 atoms, 32 k-points, spin-polarised): 2.0 min on 16 vCPUs (AMD EPYC).", "r²SCAN+U single point with band energies, 2 runs (30 atoms, 96 k-points, spin-polarised): 1.7 min (bands at 60 k-points) and 3.3 min (bands at 210 k-points) on 16 vCPUs (AMD EPYC).", "Together these used 43 vCPU-hours."]}}